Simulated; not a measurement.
{"formula": "Sr2ScWO6", "space_group": "P-1", "property": "electric field gradients and quadrupole couplings", "method": {"name": "r²SCAN+U (U = 3 eV on W)", "program": "dft", "known_error": "In our tests on 74 crystals, none a known magnet or with a U, 83 quadrupole couplings lay typically 10% from the measured ones, but small ones can be far off, and in four salts with nearly degenerate d orbitals Fe's Mössbauer splittings were mostly 1.6 to 3 times too large."}, "notes": ["The gradients are for atoms at rest. Vzz is the tensor's principal value of largest size. A coupling is the size of eQVzz/h, for the isotope's tabulated quadrupole moment Q (Stone, IAEA, INDC(NDS)-0833, 2021). A site's number counts its element's sites in the structure's order.", "Spin–orbit coupling is left out, which can move the gradients at and beside W. In our tests it moved some heavy elements' by next to nothing, and Bi's in Bi₂Se₃ by over half.", "We haven't compared a gradient at W with measurement, so the known error doesn't cover it.", "The gradients are those of the magnetic state, whose order, uneven filling of the orbitals or slight distortion can give a site a gradient or an asymmetry that the structure's symmetry forbids. Where it makes a site's atoms differ, the largest is given. An NQR line leaves out the hyperfine field of that order, which would split it.", "The remaining notes are on the crystal's structure and ground state.", "The crystal's structure is within 0.1 Å of space group C2/m.", "The gap in r²SCAN+U may be too narrow, but a U on Mo or W can also open a gap in a crystal that is really a metal.", "The magnetic orders were compared without spin–orbit coupling, which is strong on W, and can change which is lowest.", "r²SCAN+U can choose the wrong magnetic order, or give one to a crystal that really has none.", "A U can give moments to a compound with one d electron that really has none, as it does the metal SrVO₃, and VO₂, whose ions really pair.", "With a U, an order of the d orbitals can distort a crystal far more than it really does."], "caution": "Some of these results are doubtful; see the notes after them.", "values": {"sites": {"Sr": {"Vzz_1e21_V_per_m2": -2.38, "asymmetry": 0.29, "isotope": "87Sr", "quadrupole_coupling_size_MHz": 17.6, "highest_NQR_line_MHz": 2.91}, "Sc": {"Vzz_1e21_V_per_m2": 1.74, "asymmetry": 0.44, "Vzz_axis": "towards a neighbouring O", "isotope": "45Sc", "quadrupole_coupling_size_MHz": 9.23, "highest_NQR_line_MHz": 1.94}, "W": {"Vzz_1e21_V_per_m2": 8.81, "asymmetry": 0.37}, "O1": {"Vzz_1e21_V_per_m2": 2.59, "asymmetry": 0.99, "isotope": "17O", "quadrupole_coupling_size_MHz": 1.6, "highest_NQR_line_MHz": 0.425}, "O2": {"Vzz_1e21_V_per_m2": -2.57, "asymmetry": 0.99, "isotope": "17O", "quadrupole_coupling_size_MHz": 1.59, "highest_NQR_line_MHz": 0.421}, "O3": {"Vzz_1e21_V_per_m2": -0.76, "asymmetry": 0.18, "isotope": "17O", "quadrupole_coupling_size_MHz": 0.469, "highest_NQR_line_MHz": 0.14}}}, "structure": {"cell": {"a": 5.654, "b": 5.661, "c": 5.662, "alpha": 119.35, "beta": 118.98, "gamma": 91.38}, "sites": [["Sr", "2i", 0.2424, 0.7507, 0.4921], ["Sc", "1a", 0, 0, 0], ["W", "1e", 0.5, 0.5, 0], ["O", "2i", 0.2173, 0.7085, 0.9989], ["O", "2i", 0.2219, 0.2203, 0.5089], ["O", "2i", 0.3266, 0.2589, 0.0603]], "relaxed_in": "r²SCAN+U (U = 3 eV on W)", "starting_structure": "a calculated one from the Alexandria database"}, "ground_state": {"method": "r²SCAN+U", "program": "dft", "energy_above_hull_meV_per_atom": 0, "magnetic_order": "antiferromagnetic"}, "notes_on_the_results": {"notes": ["Where the asymmetry is near 1, Vzz's sign and axis say little.", "The remaining notes are on the crystal's structure and ground state.", "The crystal's relaxation began in space group C2/m with 10 atoms in the primitive cell, and didn't keep that symmetry.", "The lowest calculated mixture of competing phases rests on the fitted energy of W, with which that metal's compounds are usually off by 0.1 eV for each of its atoms, and seldom by over 0.3. Alloys and other metal-rich compounds of W are left out in r²SCAN+U, and one of them might lower the mixture.", "The pattern of the opposed spins is in doubt, since the order that was lowest in rougher runs seems to lack a change of structure by which the ground state gained.", "The electrons with a U may settle in several states, and this is the lowest that a search found in this cell."]}, "run_times": {"this_property": ["r²SCAN+U single point with electric field gradients (20 atoms, 192 k-points, spin-polarised): 1.7 min on 16 vCPUs (AMD EPYC)."]}}